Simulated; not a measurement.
{"material": "amorphous Pr₀.₆Sc₀.₄O₁.₅ on 4H-SiC", "family": "amorphous insulators on GaN and silicon carbide", "design": {"channel": "4H-SiC", "host": "Pr", "guest": "Sc", "share": 0.4, "nitrogen": 0}, "what": "one periodic stack of amorphous Pr₀.₆Sc₀.₄O₁.₅ and 4H-SiC(0001), with two interfaces", "formula": "Pr23Sc15C120H24O69Si120", "method": "Quenched from the melt with the learned potential PET-MAD, and partly relaxed in r²SCAN (our DFT code) with the channel's inner planes held. The barriers use this stack's line-up, HSE06 edges for the channel, and dielectric-dependent PBE0 edges for the vibrating glass. The channel is two mirrored halves, whose backs are capped with hydrogen and face each other across a gap.", "check_against_measurements": {"summary": "Barriers for holes were compared with 18 photoemission values from three groups, mostly of simple oxides on GaN. A change of insulator within one group's values was 0.63 eV off, against 1.03 eV for predicting no change, but among the metal oxides alone it was hardly better than predicting no change. Barriers for electrons failed the same check (1.6 eV off, no better than no change), and oxynitrides, the interface's own dipole and the other properties are unchecked.", "properties": {"barrier for holes": {"bar": "missed, with an error in a change of 0.63 eV, where 0.5 was allowed and predicting no change gives 1.03", "least_change_taken_as_resolved": "0.65 eV"}}, "failed": {"barrier for electrons": "an error in a change of 1.63 eV, against a bar of 0.50 and 1.60 for predicting no change"}}, "known_limit": "Against 12 measured cases on GaN and SiC, ten of this method's conduction edges were within about 0.8 eV, as often high as low. MgO's was about 3 eV too low, and that of an oxide of Al and Ti 1.5 eV too high. So a change in the barrier for electrons between insulators was no better than predicting none. Where our DFT code holds a lanthanide's 4f shell in the core, it uses pslibrary's PAW files with an added f projector. That projector was set by agreement with VASP, so a repeat in VASP isn't wholly independent.", "caveats": ["The learned potential treated Pr as La. DFT has Pr with its 4f shell in the core, so the edges leave out any 4f levels.", "By our own rule, a cell is partly crystallised if its cations' strongest Bragg peak is over half a perfect crystal's. Glassy ones have 0.15 to 0.4 of it, and some lie between.", "The hybrid's gaps of these glasses can miss those of real films by about 2 eV either way. Silica's is 9.9 eV against a measured 8.9 (Afanas'ev and Stesmans, 2000), and MgO's barriers on GaN are 2.3 eV for holes and 0.1 for electrons, against a measured 1.2 and 2.8 (Supardan and colleagues, 2019)."], "quench_ps": 13.8, "partly_crystallised": false, "strongest_bragg_peak_of_the_cations": 0.266, "barriers_ev": {"electrons": 0.119, "holes": 2.132}, "r2scan_gap_at_one_k_point_ev": 0.936, "largest_force_left_ev_angstrom": 0.287, "structure_from_learned_potential": {"lattice_angstrom": [[9.228, 5.328, 0.0], [-9.228, 5.328, 0.0], [0.0, 0.0, 46.881]], "sites_fractional": [["Si", 0.9982, 0.502, 0.5839], ["Si", 0.1624, 0.8341, 0.5858], ["Si", 0.9986, 0.0045, 0.5874], ["Si", 0.1673, 0.3385, 0.584], ["Si", 0.3359, 0.6731, 0.5838], ["Si", 0.3313, 0.1659, 0.5879], ["Si", 0.4988, 0.5015, 0.5848], ["Si", 0.6665, 0.8335, 0.5847], ["Si", 0.5077, 0.0047, 0.5841], ["Si", 0.667, 0.3347, 0.5849], ["Si", 0.8298, 0.6662, 0.5862], ["Si", 0.8348, 0.1713, 0.5843], ["C", 0.1662, 0.6694, 0.5716], ["C", 0.3337, 0.0006, 0.573], ["C", 0.1667, 0.1686, 0.5727], ["C", 0.3344, 0.5045, 0.5711], ["C", 0.5022, 0.8358, 0.5706], ["C", 0.4979, 0.3327, 0.5727], ["C", 0.666, 0.6669, 0.5714], ["C", 0.8331, 0.0023, 0.5721], ["C", 0.6696, 0.1717, 0.5706], ["C", 0.8322, 0.5023, 0.5713], ["C", 0.9967, 0.8356, 0.5729], ["C", 0.0005, 0.3366, 0.5707], ["Si", 0.1666, 0.6674, 0.531], ["Si", 0.3331, 0.0003, 0.5317], ["Si", 0.1667, 0.1665, 0.5317], ["Si", 0.3337, 0.5008, 0.5308], ["Si", 0.5004, 0.8336, 0.5306], ["Si", 0.4991, 0.3327, 0.5316], ["Si", 0.6668, 0.6666, 0.5311], ["Si", 0.8336, 0.0003, 0.5314], ["Si", 0.6672, 0.1677, 0.5306], ["Si", 0.8329, 0.5005, 0.531], ["Si", 0.9992, 0.8339, 0.5317], ["Si", 0.9999, 0.3337, 0.5306], ["C", 0.1667, 0.5, 0.5175], ["C", 0.3333, 0.8333, 0.5175], ["C", 0.1667, 1.0, 0.5175], ["C", 0.3333, 0.3333, 0.5175], ["C", 0.5, 0.6667, 0.5175], ["C", 0.5, 0.1667, 0.5175], ["C", 0.6667, 0.5, 0.5175], ["C", 0.8333, 0.8333, 0.5175], ["C", 0.6667, 1.0, 0.5175], ["C", 0.8333, 0.3333, 0.5175], ["C", 0.0, 0.6667, 0.5175], ["C", 0.0, 0.1667, 0.5175], ["Si", 0.1667, 0.5, 0.4771], ["Si", 0.3333, 0.8333, 0.4771], ["Si", 0.1667, 1.0, 0.4771], ["Si", 0.3333, 0.3333, 0.4771], ["Si", 0.5, 0.6667, 0.4771], ["Si", 0.5, 0.1667, 0.4771], ["Si", 0.6667, 0.5, 0.4771], ["Si", 0.8333, 0.8333, 0.4771], ["Si", 0.6667, 1.0, 0.4771], ["Si", 0.8333, 0.3333, 0.4771], ["Si", 0.0, 0.6667, 0.4771], ["Si", 0.0, 0.1667, 0.4771], ["C", 0.1667, 0.6667, 0.4637], ["C", 0.3333, 0.0, 0.4637], ["C", 0.1667, 0.1667, 0.4637], ["C", 0.3333, 0.5, 0.4637], ["C", 0.5, 0.8333, 0.4637], ["C", 0.5, 0.3333, 0.4637], ["C", 0.6667, 0.6667, 0.4637], ["C", 0.8333, 0.0, 0.4637], ["C", 0.6667, 0.1667, 0.4637], ["C", 0.8333, 0.5, 0.4637], ["C", 0.0, 0.8333, 0.4637], ["C", 0.0, 0.3333, 0.4637], ["Si", 0.1667, 0.6667, 0.4234], ["Si", 0.3333, 0.0, 0.4234], ["Si", 0.1667, 0.1667, 0.4234], ["Si", 0.3333, 0.5, 0.4234], ["Si", 0.5, 0.8333, 0.4234], ["Si", 0.5, 0.3333, 0.4234], ["Si", 0.6667, 0.6667, 0.4234], ["Si", 0.8333, 0.0, 0.4234], ["Si", 0.6667, 0.1667, 0.4234], ["Si", 0.8333, 0.5, 0.4234], ["Si", 0.0, 0.8333, 0.4234], ["Si", 0.0, 0.3333, 0.4234], ["C", 1.0, 0.5, 0.4101], ["C", 0.1667, 0.8333, 0.4101], ["C", 0.0, 0.0, 0.4101], ["C", 0.1667, 0.3333, 0.4101], ["C", 0.3333, 0.6667, 0.4101], ["C", 0.3333, 0.1667, 0.4101], ["C", 0.5, 0.5, 0.4101], ["C", 0.6667, 0.8333, 0.4101], ["C", 0.5, 1.0, 0.4101], ["C", 0.6667, 0.3333, 0.4101], ["C", 0.8333, 0.6667, 0.4101], ["C", 0.8333, 0.1667, 0.4101], ["Si", 1.0, 0.5, 0.3697], ["Si", 0.1667, 0.8333, 0.3697], ["Si", 0.0, 0.0, 0.3697], ["Si", 0.1667, 0.3333, 0.3697], ["Si", 0.3333, 0.6667, 0.3697], ["Si", 0.3333, 0.1667, 0.3697], ["Si", 0.5, 0.5, 0.3697], ["Si", 0.6667, 0.8333, 0.3697], ["Si", 0.5, 1.0, 0.3697], ["Si", 0.6667, 0.3333, 0.3697], ["Si", 0.8333, 0.6667, 0.3697], ["Si", 0.8333, 0.1667, 0.3697], ["C", 0.1667, 0.6667, 0.3563], ["C", 0.3333, 0.0, 0.3563], ["C", 0.1667, 0.1667, 0.3563], ["C", 0.3333, 0.5, 0.3563], ["C", 0.5, 0.8333, 0.3563], ["C", 0.5, 0.3333, 0.3563], ["C", 0.6667, 0.6667, 0.3563], ["C", 0.8333, 0.0, 0.3563], ["C", 0.6667, 0.1667, 0.3563], ["C", 0.8333, 0.5, 0.3563], ["C", 0.0, 0.8333, 0.3563], ["C", 0.0, 0.3333, 0.3563], ["H", 0.1667, 0.6667, 0.3334], ["H", 0.3333, 0.0, 0.3334], ["H", 0.1667, 0.1667, 0.3334], ["H", 0.3333, 0.5, 0.3334], ["H", 0.5, 0.8333, 0.3334], ["H", 0.5, 0.3333, 0.3334], ["H", 0.6667, 0.6667, 0.3334], ["H", 0.8333, 0.0, 0.3334], ["H", 0.6667, 0.1667, 0.3334], ["H", 0.8333, 0.5, 0.3334], ["H", 0.0, 0.8333, 0.3334], ["H", 0.0, 0.3333, 0.3334], ["Si", 0.0041, 0.5019, 0.9992], ["Si", 0.1724, 0.8341, 0.9991], ["Si", 0.0022, 0.0016, 0.0003], ["Si", 0.1662, 0.3327, 0.0007], ["Si", 0.3367, 0.6688, 0.9989], ["Si", 0.3348, 0.1685, 0.9999], ["Si", 0.5013, 0.5023, 0.9985], ["Si", 0.6695, 0.8334, 0.001], ["Si", 0.504, 0.0003, 0.0039], ["Si", 0.6656, 0.3322, 0.9978], ["Si", 0.8375, 0.6687, 0.9985], ["Si", 0.8378, 0.1701, 0.0006], ["C", 0.1698, 0.6681, 0.0131], ["C", 0.3354, 0.0016, 0.0136], ["C", 0.1684, 0.167, 0.0139], ["C", 0.3347, 0.5014, 0.013], ["C", 0.5022, 0.8323, 0.0142], ["C", 0.5015, 0.3351, 0.0127], ["C", 0.6693, 0.6665, 0.0131], ["C", 0.8353, 0.0016, 0.0139], ["C", 0.6705, 0.1698, 0.0136], ["C", 0.8343, 0.4993, 0.0121], ["C", 0.0047, 0.8348, 0.0128], ["C", 0.0017, 0.3358, 0.0141], ["Si", 0.1669, 0.6667, 0.0533], ["Si", 0.3335, 0.0002, 0.0539], ["Si", 0.1671, 0.1667, 0.0538], ["Si", 0.3337, 0.5004, 0.0533], ["Si", 0.5001, 0.8329, 0.0542], ["Si", 0.5005, 0.3341, 0.0531], ["Si", 0.6671, 0.6661, 0.0533], ["Si", 0.8338, 0.0003, 0.0538], ["Si", 0.6672, 0.1675, 0.0539], ["Si", 0.8331, 0.4997, 0.0528], ["Si", 0.0008, 0.8332, 0.0532], ["Si", 0.0002, 0.334, 0.0538], ["C", 0.1667, 0.5, 0.067], ["C", 0.3333, 0.8333, 0.067], ["C", 0.1667, 1.0, 0.067], ["C", 0.3333, 0.3333, 0.067], ["C", 0.5, 0.6667, 0.067], ["C", 0.5, 0.1667, 0.067], ["C", 0.6667, 0.5, 0.067], ["C", 0.8333, 0.8333, 0.067], ["C", 0.6667, 1.0, 0.067], ["C", 0.8333, 0.3333, 0.067], ["C", 0.0, 0.6667, 0.067], ["C", 0.0, 0.1667, 0.067], ["Si", 0.1667, 0.5, 0.1074], ["Si", 0.3333, 0.8333, 0.1074], ["Si", 0.1667, 1.0, 0.1074], ["Si", 0.3333, 0.3333, 0.1074], ["Si", 0.5, 0.6667, 0.1074], ["Si", 0.5, 0.1667, 0.1074], ["Si", 0.6667, 0.5, 0.1074], ["Si", 0.8333, 0.8333, 0.1074], ["Si", 0.6667, 1.0, 0.1074], ["Si", 0.8333, 0.3333, 0.1074], ["Si", 0.0, 0.6667, 0.1074], ["Si", 0.0, 0.1667, 0.1074], ["C", 0.1667, 0.6667, 0.1209], ["C", 0.3333, 0.0, 0.1209], ["C", 0.1667, 0.1667, 0.1209], ["C", 0.3333, 0.5, 0.1209], ["C", 0.5, 0.8333, 0.1209], ["C", 0.5, 0.3333, 0.1209], ["C", 0.6667, 0.6667, 0.1209], ["C", 0.8333, 0.0, 0.1209], ["C", 0.6667, 0.1667, 0.1209], ["C", 0.8333, 0.5, 0.1209], ["C", 0.0, 0.8333, 0.1209], ["C", 0.0, 0.3333, 0.1209], ["Si", 0.1667, 0.6667, 0.1611], ["Si", 0.3333, 0.0, 0.1611], ["Si", 0.1667, 0.1667, 0.1611], ["Si", 0.3333, 0.5, 0.1611], ["Si", 0.5, 0.8333, 0.1611], ["Si", 0.5, 0.3333, 0.1611], ["Si", 0.6667, 0.6667, 0.1611], ["Si", 0.8333, 0.0, 0.1611], ["Si", 0.6667, 0.1667, 0.1611], ["Si", 0.8333, 0.5, 0.1611], ["Si", 0.0, 0.8333, 0.1611], ["Si", 0.0, 0.3333, 0.1611], ["C", 1.0, 0.5, 0.1744], ["C", 0.1667, 0.8333, 0.1744], ["C", 0.0, 0.0, 0.1744], ["C", 0.1667, 0.3333, 0.1744], ["C", 0.3333, 0.6667, 0.1744], ["C", 0.3333, 0.1667, 0.1744], ["C", 0.5, 0.5, 0.1744], ["C", 0.6667, 0.8333, 0.1744], ["C", 0.5, 1.0, 0.1744], ["C", 0.6667, 0.3333, 0.1744], ["C", 0.8333, 0.6667, 0.1744], ["C", 0.8333, 0.1667, 0.1744], ["Si", 1.0, 0.5, 0.2148], ["Si", 0.1667, 0.8333, 0.2148], ["Si", 0.0, 0.0, 0.2148], ["Si", 0.1667, 0.3333, 0.2148], ["Si", 0.3333, 0.6667, 0.2148], ["Si", 0.3333, 0.1667, 0.2148], ["Si", 0.5, 0.5, 0.2148], ["Si", 0.6667, 0.8333, 0.2148], ["Si", 0.5, 1.0, 0.2148], ["Si", 0.6667, 0.3333, 0.2148], ["Si", 0.8333, 0.6667, 0.2148], ["Si", 0.8333, 0.1667, 0.2148], ["C", 0.1667, 0.6667, 0.2283], ["C", 0.3333, 0.0, 0.2283], ["C", 0.1667, 0.1667, 0.2283], ["C", 0.3333, 0.5, 0.2283], ["C", 0.5, 0.8333, 0.2283], ["C", 0.5, 0.3333, 0.2283], ["C", 0.6667, 0.6667, 0.2283], ["C", 0.8333, 0.0, 0.2283], ["C", 0.6667, 0.1667, 0.2283], ["C", 0.8333, 0.5, 0.2283], ["C", 0.0, 0.8333, 0.2283], ["C", 0.0, 0.3333, 0.2283], ["H", 0.1667, 0.6667, 0.2511], ["H", 0.3333, 0.0, 0.2511], ["H", 0.1667, 0.1667, 0.2511], ["H", 0.3333, 0.5, 0.2511], ["H", 0.5, 0.8333, 0.2511], ["H", 0.5, 0.3333, 0.2511], ["H", 0.6667, 0.6667, 0.2511], ["H", 0.8333, 0.0, 0.2511], ["H", 0.6667, 0.1667, 0.2511], ["H", 0.8333, 0.5, 0.2511], ["H", 0.0, 0.8333, 0.2511], ["H", 0.0, 0.3333, 0.2511], ["O", 0.0811, 0.3627, 0.75], ["Sc", 0.8639, 0.2273, 0.7484], ["Pr", 0.8428, 0.6145, 0.7513], ["Pr", 0.5211, 0.9442, 0.7159], ["O", 0.5814, 0.4762, 0.7356], ["Pr", 0.538, 0.6975, 0.9262], ["O", 0.4971, 0.5068, 0.9639], ["O", 0.9429, 0.1562, 0.9111], ["O", 0.6035, 0.7737, 0.8737], ["O", 0.3833, 0.4096, 0.8443], ["O", 0.6734, 0.532, 0.7936], ["O", 0.268, 0.2928, 0.7091], ["O", 0.3249, 0.5149, 0.6696], ["O", 0.8403, 0.1834, 0.6194], ["Sc", 0.7537, 0.1723, 0.899], ["O", 0.0246, 0.6807, 0.9143], ["O", 0.6616, 0.8252, 0.6198], ["O", 0.6758, 0.3401, 0.6202], ["Sc", 0.8394, 0.3361, 0.6458], ["Pr", 0.0637, 0.8951, 0.9284], ["O", 0.86, 0.4076, 0.7317], ["O", 0.8645, 0.3659, 0.9137], ["O", 0.6917, 0.427, 0.8563], ["O", 0.2765, 0.1126, 0.9062], ["Pr", 0.7718, 0.5087, 0.9267], ["O", 0.286, 0.1195, 0.7517], ["Pr", 0.7766, 0.0066, 0.6546], ["Pr", 0.7842, 0.3057, 0.8293], ["O", 0.3594, 0.8733, 0.7583], ["O", 0.4075, 0.6218, 0.7254], ["O", 0.9944, 0.0018, 0.9657], ["O", 0.3309, 0.1607, 0.9653], ["Pr", 0.3594, 0.9253, 0.6492], ["O", 0.8458, 0.1754, 0.9659], ["O", 0.0189, 0.5051, 0.9644], ["O", 0.5582, 0.1879, 0.7311], ["Pr", 0.5249, 0.6295, 0.7668], ["Pr", 0.4475, 0.2501, 0.8666], ["O", 0.3327, 0.3759, 0.7811], ["O", 0.3194, 0.84, 0.8327], ["O", 0.3221, 0.1585, 0.6232], ["Sc", 0.3839, 0.1781, 0.7108], ["O", 0.7531, 0.1702, 0.7851], ["Pr", 0.1825, 0.3693, 0.821], ["Pr", 0.171, 0.2075, 0.6537], ["O", 0.1548, 0.3218, 0.9663], ["O", 0.7068, 0.1868, 0.6762], ["Pr", 0.8653, 0.9728, 0.8704], ["Sc", 0.4687, 0.4982, 0.6999], ["Pr", 0.4478, 0.0492, 0.9388], ["Sc", 0.7009, 0.3336, 0.7011], ["Sc", 0.191, 0.255, 0.7494], ["O", 0.1506, 0.8267, 0.621], ["Sc", 0.8982, 0.9435, 0.7228], ["Pr", 0.5104, 0.2942, 0.7764], ["Pr", 0.074, 0.724, 0.8282], ["O", 0.6682, 0.8359, 0.9665], ["Sc", 0.1881, 0.9032, 0.7486], ["O", 0.0089, 0.809, 0.7234], ["Pr", 0.979, 0.745, 0.6599], ["O", 0.8321, 0.8506, 0.9144], ["O", 0.7677, 0.041, 0.7241], ["O", 0.768, 0.7882, 0.7526], ["O", 0.0276, 0.4922, 0.8256], ["O", 0.3491, 0.8273, 0.9125], ["O", 0.2036, 0.4891, 0.9192], ["O", 0.3409, 0.6819, 0.6195], ["O", 0.5317, 0.4722, 0.9054], ["O", 0.7387, 0.101, 0.8584], ["O", 0.9957, 0.4998, 0.6192], ["Pr", 0.1559, 0.5122, 0.7078], ["O", 0.9951, 0.0143, 0.6226], ["O", 0.5137, 0.3322, 0.6813], ["O", 0.5263, 0.8526, 0.671], ["O", 0.17, 0.3551, 0.6188], ["O", 0.0182, 0.1378, 0.8286], ["O", 0.8873, 0.8058, 0.8395], ["O", 0.999, 0.0764, 0.756], ["O", 0.1928, 0.8402, 0.9642], ["O", 0.3186, 0.979, 0.6994], ["O", 0.0468, 0.801, 0.7828], ["Sc", 0.0119, 0.3427, 0.9372], ["O", 0.5494, 0.1407, 0.8943], ["Pr", 0.6331, 0.6053, 0.8433], ["Sc", 0.1868, 0.6612, 0.9344], ["O", 0.5201, 0.173, 0.8189], ["O", 0.8461, 0.674, 0.9642], ["O", 0.6469, 0.9815, 0.9203], ["O", 0.1583, 0.6728, 0.6714], ["Pr", 0.4793, 0.8974, 0.8717], ["Pr", 0.8833, 0.9322, 0.796], ["Pr", 0.3145, 0.3268, 0.9308], ["O", 0.0239, 0.3559, 0.6692], ["O", 0.5331, 0.0106, 0.6182], ["O", 0.6534, 0.3161, 0.9633], ["O", 0.5004, 0.5076, 0.6201], ["Pr", 0.5069, 0.9573, 0.7979], ["O", 0.3497, 0.6858, 0.9645], ["Sc", 0.1675, 0.5241, 0.6426], ["O", 0.9607, 0.9906, 0.6818], ["Sc", 0.8256, 0.001, 0.9422], ["Sc", 0.5008, 0.6747, 0.6462], ["Sc", 0.6377, 0.4747, 0.6462], ["O", 0.6273, 0.6296, 0.6723], ["O", 0.8176, 0.6525, 0.6215], ["O", 0.8146, 0.4928, 0.6707], ["O", 0.6191, 0.8128, 0.8048]]}, "structure_after_r2scan": {"lattice_angstrom": [[9.228, 5.328, 0.0], [-9.228, 5.328, 0.0], [0.0, 0.0, 46.881]], "sites_fractional": [["Si", 0.9975, 0.4984, 0.5837], ["Si", 0.1596, 0.8304, 0.5862], ["Si", 0.997, 0.0025, 0.5873], ["Si", 0.1665, 0.335, 0.5833], ["Si", 0.3338, 0.6691, 0.5839], ["Si", 0.3307, 0.1636, 0.5869], ["Si", 0.4979, 0.4988, 0.5841], ["Si", 0.664, 0.8298, 0.5846], ["Si", 0.5064, 0.0025, 0.584], ["Si", 0.6661, 0.3317, 0.584], ["Si", 0.8286, 0.6631, 0.5866], ["Si", 0.8327, 0.1666, 0.5835], ["C", 0.1649, 0.6669, 0.5718], ["C", 0.3317, 0.9972, 0.573], ["C", 0.1655, 0.1658, 0.5721], ["C", 0.3335, 0.502, 0.5708], ["C", 0.5, 0.8328, 0.5707], ["C", 0.4974, 0.3308, 0.5721], ["C", 0.6655, 0.6647, 0.5714], ["C", 0.8309, 0.9982, 0.5718], ["C", 0.6681, 0.1686, 0.5701], ["C", 0.8322, 0.5003, 0.5713], ["C", 0.9954, 0.8334, 0.5732], ["C", 0.9993, 0.3332, 0.5704], ["Si", 0.1664, 0.667, 0.5311], ["Si", 0.3326, 0.9994, 0.5318], ["Si", 0.1663, 0.1659, 0.5315], ["Si", 0.3337, 0.5006, 0.5307], ["Si", 0.5, 0.833, 0.5308], ["Si", 0.4991, 0.3324, 0.5313], ["Si", 0.6669, 0.6664, 0.5311], ["Si", 0.833, 0.9994, 0.5313], ["Si", 0.667, 0.1671, 0.5305], ["Si", 0.8331, 0.5003, 0.531], ["Si", 0.9988, 0.8334, 0.5319], ["Si", 0.9996, 0.3332, 0.5306], ["C", 0.1667, 0.5, 0.5175], ["C", 0.3333, 0.8333, 0.5175], ["C", 0.1667, 1.0, 0.5175], ["C", 0.3333, 0.3333, 0.5175], ["C", 0.5, 0.6667, 0.5175], ["C", 0.5, 0.1667, 0.5175], ["C", 0.6667, 0.5, 0.5175], ["C", 0.8333, 0.8333, 0.5175], ["C", 0.6667, 1.0, 0.5175], ["C", 0.8333, 0.3333, 0.5175], ["C", 0.0, 0.6667, 0.5175], ["C", 0.0, 0.1667, 0.5175], ["Si", 0.1667, 0.5, 0.4771], ["Si", 0.3333, 0.8333, 0.4771], ["Si", 0.1667, 1.0, 0.4771], ["Si", 0.3333, 0.3333, 0.4771], ["Si", 0.5, 0.6667, 0.4771], ["Si", 0.5, 0.1667, 0.4771], ["Si", 0.6667, 0.5, 0.4771], ["Si", 0.8333, 0.8333, 0.4771], ["Si", 0.6667, 1.0, 0.4771], ["Si", 0.8333, 0.3333, 0.4771], ["Si", 0.0, 0.6667, 0.4771], ["Si", 0.0, 0.1667, 0.4771], ["C", 0.1667, 0.6667, 0.4637], ["C", 0.3333, 0.0, 0.4637], ["C", 0.1667, 0.1667, 0.4637], ["C", 0.3333, 0.5, 0.4637], ["C", 0.5, 0.8333, 0.4637], ["C", 0.5, 0.3333, 0.4637], ["C", 0.6667, 0.6667, 0.4637], ["C", 0.8333, 0.0, 0.4637], ["C", 0.6667, 0.1667, 0.4637], ["C", 0.8333, 0.5, 0.4637], ["C", 0.0, 0.8333, 0.4637], ["C", 0.0, 0.3333, 0.4637], ["Si", 0.1667, 0.6667, 0.4234], ["Si", 0.3333, 0.0, 0.4234], ["Si", 0.1667, 0.1667, 0.4234], ["Si", 0.3333, 0.5, 0.4234], ["Si", 0.5, 0.8333, 0.4234], ["Si", 0.5, 0.3333, 0.4234], ["Si", 0.6667, 0.6667, 0.4234], ["Si", 0.8333, 0.0, 0.4234], ["Si", 0.6667, 0.1667, 0.4234], ["Si", 0.8333, 0.5, 0.4234], ["Si", 0.0, 0.8333, 0.4234], ["Si", 0.0, 0.3333, 0.4234], ["C", 1.0, 0.5, 0.4101], ["C", 0.1667, 0.8333, 0.4101], ["C", 0.0, 0.0, 0.4101], ["C", 0.1667, 0.3333, 0.4101], ["C", 0.3333, 0.6667, 0.4101], ["C", 0.3333, 0.1667, 0.4101], ["C", 0.5, 0.5, 0.4101], ["C", 0.6667, 0.8333, 0.4101], ["C", 0.5, 1.0, 0.4101], ["C", 0.6667, 0.3333, 0.4101], ["C", 0.8333, 0.6667, 0.4101], ["C", 0.8333, 0.1667, 0.4101], ["Si", 1.0, 0.5, 0.3697], ["Si", 0.1667, 0.8333, 0.3697], ["Si", 0.0, 0.0, 0.3697], ["Si", 0.1667, 0.3333, 0.3697], ["Si", 0.3333, 0.6667, 0.3697], ["Si", 0.3333, 0.1667, 0.3697], ["Si", 0.5, 0.5, 0.3697], ["Si", 0.6667, 0.8333, 0.3697], ["Si", 0.5, 1.0, 0.3697], ["Si", 0.6667, 0.3333, 0.3697], ["Si", 0.8333, 0.6667, 0.3697], ["Si", 0.8333, 0.1667, 0.3697], ["C", 0.1667, 0.6667, 0.3563], ["C", 0.3333, 0.0, 0.3563], ["C", 0.1667, 0.1667, 0.3563], ["C", 0.3333, 0.5, 0.3563], ["C", 0.5, 0.8333, 0.3563], ["C", 0.5, 0.3333, 0.3563], ["C", 0.6667, 0.6667, 0.3563], ["C", 0.8333, 0.0, 0.3563], ["C", 0.6667, 0.1667, 0.3563], ["C", 0.8333, 0.5, 0.3563], ["C", 0.0, 0.8333, 0.3563], ["C", 0.0, 0.3333, 0.3563], ["H", 0.1667, 0.6667, 0.3334], ["H", 0.3333, 0.0, 0.3334], ["H", 0.1667, 0.1667, 0.3334], ["H", 0.3333, 0.5, 0.3334], ["H", 0.5, 0.8333, 0.3334], ["H", 0.5, 0.3333, 0.3334], ["H", 0.6667, 0.6667, 0.3334], ["H", 0.8333, 0.0, 0.3334], ["H", 0.6667, 0.1667, 0.3334], ["H", 0.8333, 0.5, 0.3334], ["H", 0.0, 0.8333, 0.3334], ["H", 0.0, 0.3333, 0.3334], ["Si", 0.0015, 0.5004, 0.9989], ["Si", 0.1692, 0.8325, 0.9987], ["Si", 0.0002, 0.0013, 0.9999], ["Si", 0.1649, 0.3319, 0.9998], ["Si", 0.3327, 0.6671, 0.9989], ["Si", 0.3335, 0.1709, 0.9993], ["Si", 0.4995, 0.5025, 0.998], ["Si", 0.6695, 0.8336, 0.0007], ["Si", 0.5025, 0.9994, 0.0089], ["Si", 0.6629, 0.3329, 0.9972], ["Si", 0.8363, 0.6686, 0.9982], ["Si", 0.8382, 0.1692, 0.0001], ["C", 0.1673, 0.6675, 0.0128], ["C", 0.3346, 0.0016, 0.0127], ["C", 0.167, 0.1666, 0.0135], ["C", 0.3331, 0.501, 0.0125], ["C", 0.5006, 0.8314, 0.014], ["C", 0.5003, 0.3356, 0.0124], ["C", 0.668, 0.6664, 0.0127], ["C", 0.8341, 0.0012, 0.0138], ["C", 0.669, 0.169, 0.0127], ["C", 0.8324, 0.4985, 0.0116], ["C", 0.0035, 0.8349, 0.0124], ["C", 0.0008, 0.3352, 0.0137], ["Si", 0.1658, 0.6659, 0.0532], ["Si", 0.3325, 0.0001, 0.0544], ["Si", 0.1669, 0.1671, 0.0535], ["Si", 0.3328, 0.4998, 0.053], ["Si", 0.4998, 0.8318, 0.0547], ["Si", 0.5002, 0.3349, 0.0529], ["Si", 0.6672, 0.666, 0.053], ["Si", 0.8341, 0.0002, 0.0537], ["Si", 0.6679, 0.1681, 0.0543], ["Si", 0.8327, 0.4998, 0.0526], ["Si", 0.0003, 0.8329, 0.053], ["Si", 0.0006, 0.3338, 0.0535], ["C", 0.1667, 0.5, 0.067], ["C", 0.3333, 0.8333, 0.067], ["C", 0.1667, 1.0, 0.067], ["C", 0.3333, 0.3333, 0.067], ["C", 0.5, 0.6667, 0.067], ["C", 0.5, 0.1667, 0.067], ["C", 0.6667, 0.5, 0.067], ["C", 0.8333, 0.8333, 0.067], ["C", 0.6667, 1.0, 0.067], ["C", 0.8333, 0.3333, 0.067], ["C", 0.0, 0.6667, 0.067], ["C", 0.0, 0.1667, 0.067], ["Si", 0.1667, 0.5, 0.1074], ["Si", 0.3333, 0.8333, 0.1074], ["Si", 0.1667, 1.0, 0.1074], ["Si", 0.3333, 0.3333, 0.1074], ["Si", 0.5, 0.6667, 0.1074], ["Si", 0.5, 0.1667, 0.1074], ["Si", 0.6667, 0.5, 0.1074], ["Si", 0.8333, 0.8333, 0.1074], ["Si", 0.6667, 1.0, 0.1074], ["Si", 0.8333, 0.3333, 0.1074], ["Si", 0.0, 0.6667, 0.1074], ["Si", 0.0, 0.1667, 0.1074], ["C", 0.1667, 0.6667, 0.1209], ["C", 0.3333, 0.0, 0.1209], ["C", 0.1667, 0.1667, 0.1209], ["C", 0.3333, 0.5, 0.1209], ["C", 0.5, 0.8333, 0.1209], ["C", 0.5, 0.3333, 0.1209], ["C", 0.6667, 0.6667, 0.1209], ["C", 0.8333, 0.0, 0.1209], ["C", 0.6667, 0.1667, 0.1209], ["C", 0.8333, 0.5, 0.1209], ["C", 0.0, 0.8333, 0.1209], ["C", 0.0, 0.3333, 0.1209], ["Si", 0.1667, 0.6667, 0.1611], ["Si", 0.3333, 0.0, 0.1611], ["Si", 0.1667, 0.1667, 0.1611], ["Si", 0.3333, 0.5, 0.1611], ["Si", 0.5, 0.8333, 0.1611], ["Si", 0.5, 0.3333, 0.1611], ["Si", 0.6667, 0.6667, 0.1611], ["Si", 0.8333, 0.0, 0.1611], ["Si", 0.6667, 0.1667, 0.1611], ["Si", 0.8333, 0.5, 0.1611], ["Si", 0.0, 0.8333, 0.1611], ["Si", 0.0, 0.3333, 0.1611], ["C", 1.0, 0.5, 0.1744], ["C", 0.1667, 0.8333, 0.1744], ["C", 0.0, 0.0, 0.1744], ["C", 0.1667, 0.3333, 0.1744], ["C", 0.3333, 0.6667, 0.1744], ["C", 0.3333, 0.1667, 0.1744], ["C", 0.5, 0.5, 0.1744], ["C", 0.6667, 0.8333, 0.1744], ["C", 0.5, 1.0, 0.1744], ["C", 0.6667, 0.3333, 0.1744], ["C", 0.8333, 0.6667, 0.1744], ["C", 0.8333, 0.1667, 0.1744], ["Si", 1.0, 0.5, 0.2148], ["Si", 0.1667, 0.8333, 0.2148], ["Si", 0.0, 0.0, 0.2148], ["Si", 0.1667, 0.3333, 0.2148], ["Si", 0.3333, 0.6667, 0.2148], ["Si", 0.3333, 0.1667, 0.2148], ["Si", 0.5, 0.5, 0.2148], ["Si", 0.6667, 0.8333, 0.2148], ["Si", 0.5, 1.0, 0.2148], ["Si", 0.6667, 0.3333, 0.2148], ["Si", 0.8333, 0.6667, 0.2148], ["Si", 0.8333, 0.1667, 0.2148], ["C", 0.1667, 0.6667, 0.2283], ["C", 0.3333, 0.0, 0.2283], ["C", 0.1667, 0.1667, 0.2283], ["C", 0.3333, 0.5, 0.2283], ["C", 0.5, 0.8333, 0.2283], ["C", 0.5, 0.3333, 0.2283], ["C", 0.6667, 0.6667, 0.2283], ["C", 0.8333, 0.0, 0.2283], ["C", 0.6667, 0.1667, 0.2283], ["C", 0.8333, 0.5, 0.2283], ["C", 0.0, 0.8333, 0.2283], ["C", 0.0, 0.3333, 0.2283], ["H", 0.1667, 0.6667, 0.2511], ["H", 0.3333, 0.0, 0.2511], ["H", 0.1667, 0.1667, 0.2511], ["H", 0.3333, 0.5, 0.2511], ["H", 0.5, 0.8333, 0.2511], ["H", 0.5, 0.3333, 0.2511], ["H", 0.6667, 0.6667, 0.2511], ["H", 0.8333, 0.0, 0.2511], ["H", 0.6667, 0.1667, 0.2511], ["H", 0.8333, 0.5, 0.2511], ["H", 0.0, 0.8333, 0.2511], ["H", 0.0, 0.3333, 0.2511], ["O", 0.0122, 0.2693, 0.7464], ["Sc", 0.7952, 0.1837, 0.7449], ["Pr", 0.8186, 0.5642, 0.7523], ["Pr", 0.4767, 0.8869, 0.7168], ["O", 0.5511, 0.4192, 0.7356], ["Pr", 0.5189, 0.7049, 0.9275], ["O", 0.4937, 0.5052, 0.963], ["O", 0.9289, 0.1527, 0.909], ["O", 0.582, 0.7736, 0.8745], ["O", 0.346, 0.3774, 0.8456], ["O", 0.6613, 0.4593, 0.7932], ["O", 0.2456, 0.2607, 0.7078], ["O", 0.3172, 0.4906, 0.6692], ["O", 0.8366, 0.1732, 0.6185], ["Sc", 0.7414, 0.1705, 0.8981], ["O", 0.015, 0.675, 0.9131], ["O", 0.6551, 0.8175, 0.6198], ["O", 0.6741, 0.3341, 0.6191], ["Sc", 0.8348, 0.325, 0.6436], ["Pr", 0.0535, 0.8919, 0.9291], ["O", 0.8493, 0.385, 0.7278], ["O", 0.8529, 0.3621, 0.9137], ["O", 0.6484, 0.3901, 0.8576], ["O", 0.2608, 0.1014, 0.9065], ["Pr", 0.7629, 0.5086, 0.9273], ["O", 0.2814, 0.0961, 0.7492], ["Pr", 0.7714, 0.9963, 0.6543], ["Pr", 0.7393, 0.2836, 0.8272], ["O", 0.3195, 0.8498, 0.7594], ["O", 0.3847, 0.5898, 0.7274], ["O", 0.9886, 0.0015, 0.9652], ["O", 0.3303, 0.1637, 0.9646], ["Pr", 0.3542, 0.9015, 0.6478], ["O", 0.8449, 0.1749, 0.9654], ["O", 0.0141, 0.5025, 0.9639], ["O", 0.5569, 0.1505, 0.7279], ["Pr", 0.494, 0.5664, 0.7682], ["Pr", 0.4066, 0.2066, 0.8627], ["O", 0.2816, 0.3344, 0.7806], ["O", 0.2805, 0.7949, 0.8345], ["O", 0.3225, 0.1582, 0.622], ["Sc", 0.375, 0.1544, 0.7092], ["O", 0.6803, 0.1517, 0.7823], ["Pr", 0.1395, 0.3225, 0.8196], ["Pr", 0.1743, 0.2001, 0.6517], ["O", 0.1529, 0.3198, 0.9653], ["O", 0.7122, 0.1759, 0.6742], ["Pr", 0.836, 0.9543, 0.8689], ["Sc", 0.4511, 0.4718, 0.6996], ["Pr", 0.4392, 0.0467, 0.938], ["Sc", 0.6863, 0.3118, 0.6975], ["Sc", 0.1582, 0.2018, 0.7482], ["O", 0.1448, 0.8191, 0.6216], ["Sc", 0.8596, 0.8842, 0.7229], ["Pr", 0.4997, 0.232, 0.7733], ["Pr", 0.0328, 0.678, 0.831], ["O", 0.6644, 0.8381, 0.9662], ["Sc", 0.1363, 0.8777, 0.7519], ["O", 0.9838, 0.7607, 0.7232], ["Pr", 0.9727, 0.7274, 0.6621], ["O", 0.8265, 0.8499, 0.9136], ["O", 0.727, 0.9837, 0.7286], ["O", 0.7325, 0.7265, 0.7523], ["O", 0.9909, 0.4473, 0.8237], ["O", 0.3447, 0.8191, 0.9131], ["O", 0.2008, 0.4874, 0.9196], ["O", 0.3358, 0.6731, 0.6199], ["O", 0.5347, 0.4995, 0.9042], ["O", 0.7181, 0.0909, 0.8575], ["O", 0.9964, 0.4924, 0.6191], ["Pr", 0.1219, 0.4579, 0.708], ["O", 0.993, 0.0156, 0.6224], ["O", 0.5004, 0.3115, 0.6794], ["O", 0.5188, 0.8349, 0.671], ["O", 0.1721, 0.3503, 0.618], ["O", 0.979, 0.0846, 0.8255], ["O", 0.8465, 0.7613, 0.8417], ["O", 0.0033, 0.9888, 0.7552], ["O", 0.1912, 0.8418, 0.9636], ["O", 0.3158, 0.965, 0.6938], ["O", 0.0035, 0.7519, 0.786], ["Sc", 0.0032, 0.3378, 0.9365], ["O", 0.5305, 0.1311, 0.894], ["Pr", 0.5885, 0.5727, 0.8537], ["Sc", 0.1751, 0.6568, 0.9344], ["O", 0.4668, 0.112, 0.8226], ["O", 0.847, 0.6754, 0.9638], ["O", 0.6371, 0.9857, 0.9214], ["O", 0.1481, 0.6437, 0.6738], ["Pr", 0.4593, 0.8964, 0.871], ["Pr", 0.8486, 0.868, 0.796], ["Pr", 0.3155, 0.3298, 0.9307], ["O", 0.0177, 0.3276, 0.6671], ["O", 0.533, 0.0107, 0.618], ["O", 0.6488, 0.3138, 0.9626], ["O", 0.4988, 0.502, 0.6194], ["Pr", 0.4592, 0.9015, 0.7984], ["O", 0.3449, 0.6877, 0.9645], ["Sc", 0.1639, 0.5096, 0.6434], ["O", 0.9212, 0.9303, 0.6822], ["Sc", 0.8199, 1.0, 0.9412], ["Sc", 0.4973, 0.6614, 0.6465], ["Sc", 0.6321, 0.4641, 0.6451], ["O", 0.6139, 0.6082, 0.6734], ["O", 0.8143, 0.6461, 0.6219], ["O", 0.8049, 0.4765, 0.6694], ["O", 0.582, 0.7661, 0.8022]]}, "definitions": "The barrier for holes is the channel's valence edge less the insulator's, and that for electrons is the insulator's conduction edge less the channel's. By our own rule, the glass's valence edge passes over one filled level for every 20 anions, which in oxides usually puts it 0.2 to 0.7 eV under the highest, and with nitrogen can put it further. Its conduction edge passes over up to as many empty levels that are spread over fewer than ten atoms.", "run_times": ["r²SCAN and HSE06 on the channel's crystal in our DFT code (8 atoms): 8 s on 16 vCPUs (Intel Xeon).", "melt, quench and vibrations of the glass with PET-MAD, 6 runs (100 atoms): 1,997 to 2,659 s each on 4 vCPUs (AMD EPYC).", "r²SCAN relaxation of the glass in our DFT code, 6 runs (100 atoms): 139 to 370 s each on 16 vCPUs (AMD EPYC, Intel Xeon).", "levels of the glass in our DFT code, once with HSE06 and twice with dielectric-dependent PBE0, 6 runs (100 atoms): 253 to 613 s each on 16 vCPUs (AMD EPYC, Intel Xeon).", "melt and quench of the insulator on the channel with PET-MAD, 10 runs (275 atoms): 753 to 2,387 s each on 16 vCPUs (AMD EPYC, Intel Xeon).", "r²SCAN relaxation of the stack in our DFT code, 10 runs (371 atoms): 237 to 922 s each on 16 vCPUs (AMD EPYC, Intel Xeon)."]}